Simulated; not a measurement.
{"material": "amorphous SiO₂/largely crystalline HfO₂ with an oxide layer of 75% B and 25% Nb", "family": "dipole layers between amorphous silica and largely crystalline hafnia", "design": {"dopant": "Nb", "codopant": "B", "share": 75}, "added_cations_1e14_per_cm2": {"B": 5.44, "Nb": 1.81}, "method": "Learned potentials made this structure. NEP89 quenched the two films, and PET-MAD relaxed them, and then, with every mass set to 25 u, melted the middle of the stack at 5000 K, held it at 3200 K for 4.5 ps, cooled it to 1400 K in 9 ps and then to 100 K, and relaxed it. r²SCAN at 500 eV (PAW, Γ point, dipole correction) then relaxed it for up to 12 steps, towards 0.12 eV/Å. Atoms tagged 0 stayed where the potentials put them, and those tagged 2 moved as one body. The undoped stacks' and crystalline oxides' values were calculated beforehand in the DFT code, with the same PAW files. A threshold shift is the vacuum step of a blank, which is the same stack with a layer of HfO₂, less this stack's.", "check_against_measurements": "This method missed its check: for six elements, differences between mean shifts were 0.32 V off, where 0.25 was allowed and predicting no change gives 0.44. That supports a large change's direction, and not its size. The other quantities are unchecked. No measured shift was compared for B. No measured shift was compared for Nb.", "limits": "There is no silicon channel, gate metal or fixed charge, and the layer was put at the interface by hand. The potentials have no explicit long-range electrostatics. PET-MAD's energies favour large dipoles more than r²SCAN's do, so it probably exaggerates differences between layers. The slab's free faces can set its gap. The melt's height is fixed by an assumed volume for each oxide, which the added thickness mostly repeats.", "note": "This is one small glass. Its step scatters from glass to glass by 0.6 to 1.2 V, depending on the layer, so only the mean of many is a prediction. A state's shares are as the DFT code divides it among the atoms, and another division would give other shares.", "zero_of_the_shifts": "The blank only adds HfO₂ to HfO₂, which should shift nothing, yet its vacuum step lies 0.26 ± 0.05 V from that of the stack with no layer, for an unknown cause. So the zero of these shifts is unsure by about that much, and those from the blank were mostly more negative than the measured ones. This layer's mean shift is negative from the blank and positive from the stack with no layer, so the calculation doesn't show which way it moves a threshold.", "threshold_shift_of_all_cells_V": {"mean": -0.099, "standard_error": 0.079, "cells": 126, "mean_from_the_stack_with_no_layer": 0.168}, "r2SCAN": {"vacuum_step_hafnia_less_silica_eV": -0.228, "slab_gap_eV": 3.568, "highest_filled_state_shares": {"Si": 0.0, "O": 0.95, "Hf": 0.05, "B": 0.0, "Nb": 0.0}, "lowest_empty_state_shares": {"Si": 0.0, "O": 0.34, "Hf": 0.1, "B": 0.0, "Nb": 0.56}, "threshold_shift_V": -1.914, "largest_force_left_eV_per_angstrom": 0.439, "dopants": {"B": {"effective_coordination_number": 2.99, "oxygen_bond_angstrom": 1.37, "share_of_its_oxygens_on_Si": 0.4, "share_of_its_oxygens_on_Hf": 0.4}, "Nb": {"effective_coordination_number": 4.15, "oxygen_bond_angstrom": 1.881, "share_of_its_oxygens_on_Si": 0.11, "share_of_its_oxygens_on_Hf": 0.89}}, "Si_O_Si_bridges": 40, "oxygens_on_one_Si": 16, "O_O_bonds": 0}, "structure_from_the_learned_potentials": {"cell_angstrom": [10.5, 10.5, 29.0], "elements": "Si Si O O O Si O Si Si O O Si O O Si O O O O O O Si O O Si Si Si Si O O O Si O O O O Si O Si O O O O O Si O O O Si O O Si O Si O O Si O O O Si O Si O O O O O Si O Si O Hf O Hf O O O O O O O O O Hf Hf Hf Hf O O O O O O O Hf Hf Hf O O O O O Hf Hf O O O O Hf O Hf O O O Hf O Hf Hf O Hf O O Hf O O O O Hf Hf Hf O Hf O O O O O Hf O Hf O O O O O O O B O B Nb O O O O B O O O O O B B Nb B", "tags": "1101001110111000010010110100001001100010000000110111110001011111001110111111111111212121212221121122212222212222121221221212122121211121211112221111111111111111111111", "positions_angstrom": [[9.678, 5.04, 12.788], [5.667, 7.518, 9.645], [6.332, 1.3, 5.309], [3.099, 4.87, 12.785], [5.314, 8.679, 8.517], [4.929, 1.329, 6.163], [7.321, 2.88, 12.258], [8.099, 5.249, 10.188], [0.843, 9.607, 11.468], [9.841, 3.925, 7.036], [6.623, 5.06, 10.924], [8.786, 2.351, 12.534], [1.69, 3.017, 11.385], [1.359, 10.039, 5.556], [8.41, 9.022, 7.503], [3.289, 8.158, 5.736], [5.456, 6.79, 6.532], [8.683, 6.808, 10.206], [3.045, 9.826, 7.749], [9.927, 9.384, 7.074], [4.431, 6.542, 10.1], [8.284, 3.799, 7.498], [5.146, 2.646, 11.029], [8.334, 9.25, 11.695], [10.483, 0.13, 6.201], [2.863, 8.483, 13.163], [7.74, 1.018, 6.084], [6.879, 6.454, 7.227], [4.402, 2.863, 6.243], [0.426, 1.409, 7.071], [1.019, 0.568, 10.727], [3.821, 6.833, 6.515], [3.861, 0.31, 5.473], [5.551, 4.633, 13.033], [7.244, 4.947, 19.211], [8.003, 7.577, 6.898], [0.567, 2.962, 7.462], [3.082, 6.84, 7.994], [0.618, 2.146, 10.528], [7.867, 2.301, 7.07], [8.279, 9.181, 9.095], [9.19, 0.723, 5.33], [6.716, 6.516, 8.846], [3.444, 5.372, 5.889], [4.472, 10.071, 8.522], [1.948, 3.514, 6.888], [9.653, 2.208, 11.18], [4.404, 0.197, 10.012], [2.856, 9.693, 6.118], [6.136, 9.541, 16.381], [9.136, 4.731, 11.313], [3.354, 5.76, 9.182], [6.248, 7.87, 11.08], [6.009, 3.998, 18.855], [8.104, 3.951, 9.09], [0.556, 2.949, 9.08], [3.469, 4.04, 6.838], [2.327, 8.97, 11.709], [7.447, 10.14, 6.865], [9.274, 6.484, 13.413], [6.075, 3.739, 11.823], [10.5, 8.653, 10.453], [2.007, 4.57, 11.668], [0.789, 5.226, 12.6], [3.98, 4.497, 8.343], [5.157, 0.792, 7.696], [2.199, 5.317, 10.222], [6.639, 0.386, 11.408], [5.148, 1.003, 11.217], [7.414, 4.981, 6.802], [8.893, 8.419, 10.4], [1.791, 7.581, 14.021], [7.614, 6.878, 19.459], [5.674, 2.825, 19.945], [7.99, 0.73, 19.61], [8.679, 8.357, 15.596], [9.428, 7.68, 20.055], [0.176, 9.742, 15.963], [3.364, 9.71, 14.105], [3.848, 8.086, 17.844], [4.684, 4.92, 18.701], [0.725, 8.136, 18.056], [2.419, 9.485, 23.682], [5.982, 7.893, 19.973], [2.417, 2.801, 22.157], [2.173, 5.465, 14.494], [5.917, 8.05, 22.162], [9.482, 8.97, 17.594], [4.167, 6.647, 21.676], [7.722, 1.604, 17.886], [9.419, 9.481, 23.687], [7.667, 9.169, 21.87], [2.417, 1.425, 23.629], [0.415, 6.207, 15.58], [6.289, 1.418, 15.984], [4.169, 0.136, 23.254], [2.349, 9.314, 18.558], [5.706, 6.576, 12.58], [2.418, 6.676, 23.632], [0.668, 9.168, 21.866], [0.67, 6.648, 21.675], [8.734, 7.027, 17.645], [0.667, 3.919, 21.864], [5.918, 2.802, 22.157], [7.669, 0.134, 23.255], [2.415, 4.234, 23.683], [7.666, 6.649, 21.676], [1.309, 0.531, 17.611], [4.166, 1.398, 21.673], [7.668, 5.385, 23.255], [0.67, 1.397, 21.671], [9.418, 2.801, 22.156], [9.839, 10.425, 19.122], [5.919, 4.23, 23.686], [6.137, 7.036, 17.462], [4.167, 5.385, 23.258], [7.669, 1.397, 21.672], [5.644, 9.191, 18.336], [0.668, 5.384, 23.254], [9.418, 6.672, 23.63], [10.287, 8.044, 14.335], [4.168, 3.919, 21.869], [2.295, 7.964, 20.06], [9.418, 8.051, 22.161], [4.024, 0.034, 18.104], [4.171, 9.171, 21.865], [9.418, 1.421, 23.625], [6.081, 3.235, 17.411], [2.419, 8.052, 22.16], [4.078, 1.33, 19.651], [0.669, 0.136, 23.253], [2.188, 5.878, 18.261], [0.707, 6.702, 19.578], [5.596, 0.048, 14.288], [5.917, 9.479, 23.691], [5.933, 0.237, 19.697], [9.418, 4.232, 23.684], [2.441, 2.629, 19.893], [9.821, 5.157, 16.904], [9.438, 2.294, 20.041], [0.723, 1.478, 19.552], [5.919, 1.419, 23.624], [7.668, 3.919, 21.867], [5.915, 6.67, 23.632], [0.887, 1.468, 15.452], [2.319, 0.146, 20.013], [1.636, 3.683, 15.069], [10.458, 3.28, 16.69], [6.726, 2.067, 17.095], [4.227, 0.693, 12.504], [6.019, 0.13, 15.596], [7.304, 6.999, 15.97], [8.01, 5.3, 15.938], [4.057, 7.45, 12.947], [8.493, 0.783, 12.926], [9.441, 3.544, 13.502], [7.798, 10.473, 12.023], [7.714, 9.292, 18.56], [3.652, 5.797, 15.812], [0.17, 9.42, 12.957], [6.492, 7.11, 14.296], [10.198, 5.192, 18.823], [0.827, 2.82, 15.741], [4.404, 0.004, 13.662], [3.827, 6.183, 17.623], [0.799, 0.428, 16.313]]}, "structure_after_r2SCAN": {"cell_angstrom": [10.5, 10.5, 29.0], "elements": "Si Si O O O Si O Si Si O O Si O O Si O O O O O O Si O O Si Si Si Si O O O Si O O O O Si O Si O O O O O Si O O O Si O O Si O Si O O Si O O O Si O Si O O O O O Si O Si O Hf O Hf O O O O O O O O O Hf Hf Hf Hf O O O O O O O Hf Hf Hf O O O O O Hf Hf O O O O Hf O Hf O O O Hf O Hf Hf O Hf O O Hf O O O O Hf Hf Hf O Hf O O O O O Hf O Hf O O O O O O O B O B Nb O O O O B O O O O O B B Nb B", "tags": "1101001110111000010010110100001001100010000000110111110001011111001110111111111111212121212221121122212222212222121221221212122121211121211112221111111111111111111111", "positions_angstrom": [[9.833, 4.929, 12.706], [5.685, 7.515, 9.668], [6.332, 1.3, 5.309], [3.362, 5.1, 12.46], [5.314, 8.679, 8.517], [4.929, 1.329, 6.163], [7.607, 2.735, 11.765], [8.172, 5.211, 10.2], [1.023, 9.602, 11.205], [9.841, 3.925, 7.036], [6.689, 4.989, 10.917], [8.946, 2.236, 12.471], [2.089, 2.946, 11.167], [1.359, 10.039, 5.556], [8.41, 9.022, 7.503], [3.289, 8.158, 5.736], [5.456, 6.79, 6.532], [8.73, 6.775, 10.161], [3.045, 9.826, 7.749], [9.927, 9.384, 7.074], [4.437, 6.503, 10.094], [8.284, 3.799, 7.498], [5.281, 2.513, 10.9], [8.421, 9.133, 11.719], [10.483, 0.13, 6.201], [2.847, 8.434, 13.056], [7.74, 1.018, 6.084], [6.879, 6.454, 7.227], [4.402, 2.863, 6.243], [0.426, 1.409, 7.071], [1.303, 0.506, 10.397], [3.821, 6.833, 6.515], [3.861, 0.31, 5.473], [5.709, 4.249, 13.018], [7.644, 4.607, 18.808], [8.003, 7.577, 6.898], [0.567, 2.962, 7.462], [3.082, 6.84, 7.994], [0.897, 2.093, 10.449], [7.867, 2.301, 7.07], [8.279, 9.181, 9.095], [9.19, 0.723, 5.33], [6.716, 6.516, 8.846], [3.444, 5.372, 5.889], [4.472, 10.071, 8.522], [1.948, 3.514, 6.888], [10.084, 2.049, 11.361], [4.4, 0.128, 10.028], [2.856, 9.693, 6.118], [6.5, 9.049, 16.078], [9.312, 4.678, 11.207], [3.35, 5.764, 9.155], [6.233, 7.725, 11.139], [6.6, 3.489, 18.347], [8.104, 3.951, 9.09], [0.556, 2.949, 9.08], [3.469, 4.04, 6.838], [2.429, 8.828, 11.515], [7.447, 10.14, 6.865], [9.545, 6.422, 13.238], [6.251, 3.548, 11.71], [10.55, 8.652, 10.302], [2.2, 4.523, 11.511], [0.97, 4.891, 12.553], [3.98, 4.497, 8.343], [5.157, 0.792, 7.696], [2.126, 5.346, 10.105], [6.67, 0.207, 11.386], [5.208, 0.903, 11.203], [7.414, 4.981, 6.802], [8.945, 8.379, 10.357], [1.732, 7.468, 13.804], [7.971, 6.543, 19.116], [6.088, 2.432, 19.493], [8.395, 0.204, 19.306], [8.866, 8.141, 15.331], [9.825, 7.249, 19.671], [0.41, 9.458, 15.611], [3.211, 9.732, 13.957], [4.197, 7.671, 17.588], [5.249, 4.178, 17.757], [1.083, 7.708, 17.63], [2.78, 9.079, 23.296], [6.268, 7.457, 19.641], [2.778, 2.394, 21.771], [2.265, 5.261, 14.392], [6.278, 7.643, 21.776], [9.797, 8.56, 17.308], [4.529, 6.24, 21.29], [8.406, 0.614, 17.332], [9.78, 9.075, 23.301], [8.028, 8.762, 21.484], [2.778, 1.018, 23.243], [0.63, 5.633, 15.438], [6.716, 0.918, 15.663], [4.531, -0.271, 22.868], [2.682, 8.903, 18.182], [5.428, 6.236, 12.44], [2.779, 6.269, 23.246], [1.029, 8.762, 21.481], [1.032, 6.241, 21.29], [9.041, 6.627, 17.263], [1.028, 3.512, 21.478], [6.279, 2.395, 21.771], [8.03, -0.272, 22.869], [2.776, 3.827, 23.297], [8.027, 6.242, 21.29], [1.6, 0.175, 17.245], [4.528, 0.991, 21.287], [8.029, 4.978, 22.87], [1.031, 0.99, 21.285], [9.779, 2.394, 21.77], [10.246, 9.903, 18.917], [6.28, 3.823, 23.3], [6.406, 6.634, 17.15], [4.528, 4.978, 22.872], [8.03, 0.99, 21.286], [5.959, 8.764, 18.026], [1.03, 4.978, 22.868], [9.779, 6.265, 23.244], [10.351, 8.2, 13.949], [4.529, 3.513, 21.483], [2.607, 7.612, 19.693], [9.779, 7.644, 21.775], [4.372, -0.352, 17.719], [4.532, 8.765, 21.479], [9.779, 1.014, 23.239], [7.27, 2.662, 17.119], [2.78, 7.645, 21.774], [4.427, 0.951, 19.259], [1.03, -0.271, 22.867], [2.788, 5.399, 18.189], [1.109, 6.266, 19.186], [5.549, -0.41, 14.181], [6.278, 9.072, 23.305], [6.311, -0.15, 19.304], [9.78, 3.825, 23.298], [2.787, 2.224, 19.511], [9.883, 4.662, 16.622], [9.76, 1.844, 19.623], [1.078, 1.059, 19.182], [6.28, 1.013, 23.238], [8.03, 3.513, 21.481], [6.276, 6.264, 23.246], [1.274, 1.129, 15.076], [2.696, -0.244, 19.62], [2.038, 3.353, 14.736], [10.721, 2.889, 16.232], [7.482, 1.377, 16.697], [4.328, 0.726, 12.537], [6.27, -0.339, 15.338], [7.515, 6.728, 15.593], [8.14, 5.023, 15.518], [4.148, 7.552, 13.041], [8.503, 0.708, 12.904], [9.431, 3.489, 13.452], [7.831, 10.362, 12.015], [8.053, 8.703, 18.374], [3.86, 5.627, 15.516], [0.348, 9.622, 12.688], [6.595, 6.733, 13.977], [10.616, 4.756, 18.43], [1.18, 2.484, 15.356], [4.376, -0.121, 13.598], [4.303, 5.749, 17.302], [1.103, 0.115, 15.949]]}, "run_times": ["melt and quench of 2 cells with the learned potential PET-MAD, 64 runs (166 atoms): 2,622 to 7,358 s each on 4 vCPUs (AMD EPYC, Intel Xeon).", "r²SCAN relaxation, 128 runs (166 atoms): 108 to 1,376 s each on 16 vCPUs (AMD EPYC, Intel Xeon).", "HSE06 single point, 4 runs (166 atoms): 600 to 848 s each on 16 vCPUs (AMD EPYC, Intel Xeon)."]}